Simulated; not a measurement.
{"formula": "Pb2YSbO6", "space_group": "C2/m", "property": "electronic permittivity and Born charges", "method": {"name": "HSE06 perturbation theory, with the ions held, on the structure from r²SCAN", "program": "dft", "known_error": "In our tests of HSE06 on 19 crystals without moments, the electronic permittivity was typically 2% from the measured one, and at worst 35% too low."}, "notes": ["The indices and the reflectance, at normal incidence, hold well below the gap and above the vibrations, and the polarisability is by Clausius and Mossotti's relation. A single permittivity is a mean over directions, and the single index and the reflectance follow from the mean electronic permittivity. The principal indices are listed lowest first, and the birefringence is their spread.", "Tensors have x along a and y in the plane of a and b, and a Born tensor is that of the atom at its site's listed position, with a row for each direction of the field. An element's sites are numbered in the structure's order.", "The values leave out spin–orbit coupling.", "The remaining notes are on the crystal's structure and ground state.", "A real form can lie above another if it is made at high pressure or temperature. DFT can also misrank two forms, as r²SCAN puts rutile above anatase, and hcp Co above bcc.", "The gap in r²SCAN is typically 20 to 30% too narrow, by our tests.", "With spin–orbit coupling a gap in r²SCAN is usually too narrow, so it needn't be nearer the real one than the gap without."], "caution": "Some of these results are doubtful; see the notes after them.", "values": {"electronic_permittivity": 4.99, "refractive_index": 2.23, "principal_refractive_indices": [2.212, 2.245, 2.246], "birefringence": 0.034, "reflectance_below_the_gap": 0.146, "electronic_polarisability_Å3_per_formula_unit": 19.6, "electronic_permittivity_tensor": [[5.03, 0, -0.05], [0, 5.04, 0], [-0.05, 0, 4.91]], "born_charges_e": [{"site": "Pb", "mean": 3.51, "tensor": [[3.38, 0, -0.21], [0, 3.73, 0], [-0.3, 0, 3.42]]}, {"site": "Y", "mean": 4.2, "tensor": [[4.07, 0, 0.15], [0, 3.92, 0], [0.27, 0, 4.62]]}, {"site": "Sb", "mean": 4.93, "tensor": [[5.37, 0, -0.2], [0, 4.93, 0], [0.37, 0, 4.49]]}, {"site": "O1", "mean": -2.65, "tensor": [[-2.84, 0, -0.25], [0, -2.27, 0], [-0.39, 0, -2.83]]}, {"site": "O2", "mean": -2.72, "tensor": [[-2.63, 0.17, 0.24], [0.11, -2.94, -0.13], [0.18, -0.19, -2.57]]}]}, "structure": {"cell": {"a": 10.034, "b": 5.853, "c": 5.955, "beta": 124.88}, "sites": [["Pb", "4i", 0.2452, 0, 0.7221], ["Y", "2a", 0, 0, 0], ["Sb", "2d", 0, 0.5, 0.5], ["O", "4i", 0.267, 0, 0.1945], ["O", "8j", 0.0478, 0.2604, 0.3161]], "relaxed_in": "r²SCAN", "starting_structure": "a calculated one from the Materials Project"}, "ground_state": {"method": "r²SCAN", "program": "dft", "energy_above_hull_meV_per_atom": 21, "magnetic_order": "none"}, "notes_on_the_results": {"notes": ["The structure's stability wasn't tested in HSE06. In r²SCAN a vibration at Γ is imaginary, at 40i cm⁻¹.", "The remaining notes are on the crystal's structure and ground state.", "Another structure of this formula, a measured one (COD 4338415) in space group C2/c, lies 9 meV per atom below the crystal."]}, "run_times": {"this_property": ["HSE06 single point (10 atoms, 3×3×3 k-mesh): 9 s on 16 vCPUs (Intel Xeon).", "HSE06 DFPT permittivity and Born charges with their ground state (10 atoms, 3×3×3 k-mesh, further k-points of its own for the field's response): 2.5 min on 16 vCPUs (Intel Xeon).", "Together these used 42 vCPU-minutes."]}}